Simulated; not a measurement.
{"formula": "NaFeO2", "space_group": "Pna2_1", "property": "relaxed structure and ground state", "method": {"name": "BLYP", "program": "dft", "in_general": "The crystal is relaxed with density functional theory in a plane-wave PAW code, using BLYP, a GGA functional, with spin. DFT starts from a learned potential's guess (PET-MAD or PET-OMat) where that lies near the starting structure, and from the starting structure too where the guess goes far. A few collinear magnetic orders are tried wherever a moment survives, and the relaxation keeps the starting symmetry unless such an order lowers it. All this is at 0 K, for perfectly ordered crystals, without zero-point energy, spin–orbit coupling, a Hubbard U or long-range dispersion forces."}, "values": {"volume_Å3_per_atom": 14.15, "density_g_per_cm3": 3.25, "formation_energy_eV_per_atom": -1.7, "band_gap_eV": 1.53, "least_direct_gap_eV": 1.55, "magnetic_order": "antiferromagnetic", "net_spin_moment_μB_per_formula_unit": 0.0, "largest_atomic_spin_moment_μB": 3.24}, "structure": {"cell": {"a": 5.79, "b": 7.095, "c": 5.511}, "sites": [["Na", "4a", 0.0834, 0.1226, 0], ["Fe", "4a", 0.0685, 0.6272, 0.0105], ["O", "4a", 0.043, 0.5859, 0.3458], ["O", "4a", 0.1178, 0.163, 0.4304]], "relaxed_in": "BLYP", "starting_structure": "a measured one from the Crystallography Open Database", "before_relaxation": {"space_group": "Pna2_1", "cell": {"a": 5.672, "b": 7.136, "c": 5.377}, "sites": [["Na", "4a", 0.084, 0.151, 0], ["Fe", "4a", 0.062, 0.63, 0.011], ["O", "4a", 0.043, 0.584, 0.35], ["O", "4a", 0.12, 0.153, 0.438]]}}, "measured": ["Measured at an unlisted temperature: a = 5.672 Å, b = 7.136 Å and c = 5.377 Å (Bertaut et al., Journal de physique, 1964; COD 1008191). The relaxed volume is 4.0% larger. In the measured cell, the relaxed fractional coordinates put every atom within 0.21 Å of its measured place."], "notes_on_the_results": {"notes": ["Relaxed NaFeO₂: space group Pna2_1, 16 atoms in the primitive cell, 14.15 Å³ per atom, 3.25 g/cm³", "Neighbours: Na has 4 O at 2.34 to 2.40 Å [NaO₄ tetrahedron, angles 105 to 123°; 1 more O at 3.16 Å]. Fe has 4 O (2 at 1.88 and 2 at 1.89 Å) [FeO₄ tetrahedron]. O1 has 2 Fe at 1.88 Å (129° apart) and 2 Na at 2.34 and 2.35 Å. O2 has 2 Fe at 1.89 Å (127° apart) and 2 Na at 2.37 and 2.40 Å. The shortest Na–Fe distance is 3.32 Å, Fe–Fe 3.38 Å and Na–Na 3.40 Å.", "DFT ends in this structure both from the starting structure and from a learned potential's guess.", "Formation energy: −1.700 eV per atom, from bcc Na (space group Im-3m), ferromagnetic bcc Fe (space group Im-3m) and O₂ molecules.", "Magnetism: antiferromagnetic, with no net moment. Spins are opposed in all of the Fe–Fe pairs at 3.38 Å. The spins form alternating (010) layers, 1.8 Å apart. The moments within atomic spheres, whose radii are about 0.4 of each atom's shortest bond and so grow with it, are Fe ±3.24 μB.", "This is the lowest state found from 14 collinear starts. On the structure relaxed from parallel spins, rougher runs with fewer k-points give the states these energies in meV per Fe, by the share of Fe–Fe pairs that are opposed: this order (all at 3.40 Å, all at 3.42 Å and all at 6.17 Å), −537; all at 3.40 Å, half at 3.42 Å and half at 6.17 Å, −422; half at 3.40 Å, all at 3.42 Å and none at 6.17 Å, −417; half at 3.40 Å, all at 3.42 Å and all at 6.17 Å, −417; parallel, 0. With each relaxed and with the full k-points, this state lies 591 meV per Fe below parallel spins. The list leaves out further states, from −299 up.", "Band gap (BLYP): 1.53 eV, indirect, from the zone-boundary point k = (0, 0.5, 0.5) to the zone-boundary point k = (0.5, 0.5, 0.5). The least direct gap is 1.55 eV, at the zone-boundary point k = (0.5, 0.5, 0.5). Here k is in the reciprocal axes of the conventional cell."]}, "run_times": {"this_calculation": ["BLYP single point, 15 runs: from 6 s (16 atoms, 54 k-points, light settings) to 31 s (16 atoms, 192 k-points, spin-polarised) on 4 vCPUs (AMD EPYC), summing to 3.8 min.", "BLYP single point, 7 runs (spin-polarised): from 6 s (32 atoms, 32 k-points, light settings) to 17 s (32 atoms, 36 k-points, light settings) on 16 vCPUs, summing to 82 s.", "BLYP relaxation, 3 runs (16 atoms, spin-polarised): from 9 s (48 k-points, 6 steps) to 15 s (72 k-points, 5 steps) on 16 vCPUs, summing to 35 s.", "BLYP single point with band energies, 2 runs (16 atoms, 200 k-points, spin-polarised): 13 s (bands at 40 k-points) and 30 s (bands at 102 k-points) on 16 vCPUs.", "Together these used 58 vCPU-minutes."]}}